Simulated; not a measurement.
{"formula": "PbSe", "space_group": "Fm-3m", "property": "band gap under pressure", "method": {"name": "r²SCAN+rVV10, from cells of slightly less and more volume with the shape and atoms relaxed, at 0 K", "program": "dft", "known_error": "In our tests of r²SCAN on nine mostly stiff crystals without moments, the gap's dE/d ln V was on average 1.0 eV from the measured one and its dE/dP 7 meV per GPa, though a soft crystal's error per GPa can be many times that."}, "notes": ["The remaining notes are on the crystal's structure and ground state.", "Without spin–orbit coupling, the gap in r²SCAN+rVV10 of a compound of Pb, Bi or Po can be far wider than the real one, as it is in PbTe and Bi₂Te₃.", "With spin–orbit coupling a gap in r²SCAN+rVV10 is usually too narrow, so it needn't be nearer the real one than the gap without."], "caution": "Some of these results are doubtful; see the notes after them.", "structure": {"cell": {"a": 6.139}, "sites": [["Pb", "4a", 0, 0, 0], ["Se", "4b", 0.5, 0.5, 0.5]], "relaxed_in": "r²SCAN+rVV10", "starting_structure": "a calculated one from the Materials Project"}, "values": {"gap_slope_with_pressure_meV_per_GPa": -62.9, "gap_slope_with_log_volume_eV": 3.42, "least_direct_gap_slope_with_log_volume_eV": 3.42, "hydrostatic_bulk_modulus_GPa": 54.4}, "measured": ["The measured bulk modulus is 47.9 GPa, at 298 K, by neutron diffraction under pressure, on a powder (Knight et al., 2022).", "Another published value of the bulk modulus is 54.1 GPa, at 300 K (quoted by Zhang et al., Physical Review B, 2009).", "Crystals usually soften as they warm, so a modulus that is measured at room temperature tends to lie below the true one at 0 K.", "Measured: bulk modulus 50 GPa.", "Measured: bulk modulus 54.1 GPa.", "Measured: bulk modulus 47.7 GPa (cubic, from single-crystal elastic constants).", "Measured: pressure slope of the gap -91 meV/GPa (conduction minimum at L).", "Measured: pressure slope of the gap -86 meV/GPa (300 K, direct gap).", "Measured: pressure slope of the gap -80 meV/GPa."], "ground_state": {"method": "r²SCAN+rVV10", "program": "dft", "energy_above_hull_meV_per_atom": 0, "band_gap_eV": 0.56, "band_gap_with_spin_orbit_eV": 0.0, "magnetic_order": "none"}, "notes_on_the_results": {"notes": ["With 2% less and more volume (steps of 0.02 in ln V), and the shape and atoms relaxed, the pressure changes by +1.13 and −1.04 GPa, which is a bulk modulus of 54.4 GPa.", "The r²SCAN+rVV10 gap changes by −70 meV when squeezed and by +66 meV when stretched, so dE/d ln V is 3.42 eV and dE/dP is −62.9 meV per GPa.", "The gap stays direct, so the least direct gap has nearly the same slope.", "Spin–orbit coupling closes the gap in r²SCAN+rVV10, so these values, which leave it out, may be far off.", "The remaining notes are on the crystal's structure and ground state.", "The crystal's relaxation began in space group Pnma with 8 atoms in the primitive cell, and ended within 0.03 Å of the higher symmetry of space group Fm-3m.", "An estimate puts this formula's other structure higher. It rests on a stored DFT result in the DFT code's r²SCAN+rVV10."]}, "run_times": {"this_property": ["r²SCAN+rVV10 relaxation in a fixed cell, 3 runs (2 atoms, 9×9×9 k-mesh, 1 step): 5 s each on 4 vCPUs (Intel Xeon), summing to 15 s.", "r²SCAN+rVV10 single point with band energies, 3 runs (2 atoms, 7×7×7 k-mesh, bands at 33 k-points): 3 s each on 4 vCPUs (Intel Xeon), summing to 9 s.", "Together these used 96 vCPU-seconds."]}}